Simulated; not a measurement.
{"formula": "Ba2P2Se6", "space_group": "R-3", "property": "effective masses", "method": {"name": "r²SCAN+rVV10 without spin–orbit coupling or phonons, as the bare bands' conductivity masses, averaged over each edge's carriers at 300 K", "program": "The DFT code and BoltzTraP2 26.3.1", "known_error": "In our tests against HSE06 with spin–orbit coupling, r²SCAN's mean masses were 8% off for the electrons of 12 semiconductors and 13% off for the holes of nine, which were mostly too light."}, "notes": ["A carrier's mass is the harmonic mean over directions.", "The distance to the next band is the least at one k-point, among the states within 0.1 eV of the edge.", "Coordinates of k are in the reciprocal axes of the conventional cell.", "The remaining notes are on the crystal's structure and ground state.", "The gap in r²SCAN+rVV10 is typically 20 to 30% too narrow, by our tests."], "caution": "Some of these results are doubtful; see the notes after them.", "structure": {"cell": {"a": 7.075, "c": 19.526}, "sites": [["Ba", "6c", 0, 0, 0.243], ["P", "6c", 0, 0, 0.4436], ["Se", "18f", 0.0066, 0.4781, 0.7471]], "relaxed_in": "r²SCAN+rVV10", "starting_structure": "a guess, made by putting other elements into another crystal's structure, and relaxing or resizing it with learned potentials"}, "values": {"electron_mass_mₑ": 0.37, "electron_masses_by_direction_mₑ": {"in the ab plane": 0.34, "along c": 0.47}, "electron_density_of_states_mass_mₑ": 0.37, "effective_density_of_conduction_states_at_300_K_per_cm3": 5.6e+18, "conduction_bottom_at": "zone-boundary point k = (0, 0, 1.5)", "distance_to_the_next_conduction_band_eV": 0.35, "hole_mass_mₑ": 0.79, "hole_masses_by_direction_mₑ": {"in the ab plane": 0.77, "along c": 0.84}, "hole_density_of_states_mass_mₑ": 4.6, "effective_density_of_valence_states_at_300_K_per_cm3": 2.5e+20, "valence_top_at": "near k = (0, 0.28, 0.56)", "distance_to_the_next_valence_band_eV": 0.0}, "ground_state": {"method": "r²SCAN+rVV10", "program": "dft", "energy_above_hull_meV_per_atom": 50, "magnetic_order": "none"}, "notes_on_the_results": {"notes": ["With spin–orbit coupling the valence top is at Γ, so the holes' masses may differ from these.", "The remaining notes are on the crystal's structure and ground state.", "The crystal lies 50 meV per atom above another structure of this formula, a measured one (COD 1536191) in space group P2_1/c."]}, "run_times": {"this_property": ["r²SCAN+rVV10 single point with band energies, 3 runs (10 atoms, 50 k-points): from 10 s (bands at 1 k-point) to 16 s (bands at 40 k-points) on 4 vCPUs (AMD EPYC), summing to 38 s.", "r²SCAN+rVV10 single point with band energies, 4 runs (10 atoms, 50 k-points): from 18 s (bands at 320 k-points) to 23 s (bands at 276 k-points) on 16 vCPUs (AMD EPYC), summing to 82 s.", "BoltzTraP2, band interpolation and Boltzmann transport (10 atoms, 5 bands, 576 irreducible k-points): 32 s on 4 vCPUs (AMD EPYC).", "Together these used 27 vCPU-minutes."]}}